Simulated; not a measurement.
{"material": "ScCo on InGaP₂(001)", "family": "metallic compounds on III–V and II–VI semiconductors", "design": {"semiconductor": "InGaP2", "face": "(001)", "contact": "ScCo"}, "name": "ScCo on InGaP₂(001)", "semiconductor": "InGaP2", "semiconductor_face": "(001)", "contact": "ScCo", "contact_structure": "relaxed from COD 1523971", "contact_space_group": "Pm-3m", "spin": "none, so any magnetic order is left out", "terminating_element": null, "segregated_element": null, "method": "Periodic cells of alternating semiconductor and contact, each with two interfaces and its own orientation of the contact, which takes the strain. The learned potential PET-MAD chose each cell's endings and arrangement. Our DFT code then relaxed all but the semiconductor's middle in r²SCAN (PAW, 480 eV). A barrier joins r²SCAN's Fermi level to the bulk's HSE06 band edges through the electrostatic potential in that middle, with spin–orbit coupling in the valence edge. It and the interface energy are means of the cell's two interfaces. The interface energy is against the bulk semiconductor and the strained contact, whose strain energy is the learned potential's, at the chemical potentials given, which are in the middle of any range that is left free, and against the pure element for any added atoms. That with no reservoir has each cell at the potentials that favour it least, of those that the two crystals allow with the difference between the two mixed elements held as given. A relaxation has settled once its forces are under 0.12 eV/Å and the next step promises under 0.03 eV, or once they are under 0.35 eV/Å and two steps have gained under 0.03 eV.", "check_against_measurements": {"summary": "This method failed its comparison with measurements on such contacts. Against 47 published barriers of cleanly laid contacts on III–V crystals, nearly all pure metals and two on an antimony-covered face, it was 0.30 eV off (root mean square), and 0.19 eV too low on average. The difference between two contacts on one crystal was 0.22 eV off, which is worse than the 0.17 eV of predicting none, though the difference between two semiconductors under one metal did beat that. These compounds, the ordered alloys and interface energies are unchecked. So these values are this method's, and aren't known to be a real contact's.", "properties": {}}, "notes": ["every interface is clean and at 0 K; the search lets the outer 3 to 4 Å of each crystal mix, which for a reactive metal can take up most or all of the contact, as that may be only 11 Å thick", "the search is short and can miss the lowest arrangement, and the barriers have no image lowering or band bending", "the k-mesh is shifted to leave out the zone's centre, so states at a band's very edge aren't sampled; a negative barrier means that the Fermi level lies in the band, and its size is rough", "VASP supplied the band edges' small steps from the k-mesh to the true extrema, and the spin–orbit shift", "the two mixed elements' chemical potentials differ as the energies of formation of InP and GaP do, or as nearly as the contact allows", "InGaP₂ is an ordered crystal, which stands for the alloy with equal parts"], "caution": "Some of these results are doubtful; see the notes after them.", "electron_barrier_eV": 0.54, "hole_barrier_eV": 1.2, "hse06_band_gap_eV": 1.73, "interface_energy_J_per_m2": -0.65, "interface_energy_with_no_reservoir_J_per_m2": -0.28, "values_are": "means over the cells", "cells_without_a_result": 0, "barrier_standard_error_eV": 0.1, "barrier_standard_error_is": "from the 0.14 eV by which such a contact's cells usually scatter", "chemical_potentials_against_the_elements_eV": {"In": -0.35, "Ga": -0.64, "P": -0.35, "Sc": -0.32, "Co": -0.32}, "cells": [{"contact_face": "(110)", "contact_strains_percent": [0.8, -5.0], "area_angstrom2": 80.1, "formula": "Co32Ga20In20P47Sc35", "electron_barrier_eV": 0.63, "hole_barrier_eV": 1.1, "interface_energy_J_per_m2": -0.72, "rough_electron_barriers_at_the_semiconductors_upper_and_lower_faces_from_the_field_in_its_middle_eV": [0.68, 0.58], "k_mesh": [4, 4, 1], "largest_force_eV_per_angstrom": 0.107, "relaxation_settled": true, "thickest_mixed_layer_angstrom": 5.5, "contact_atoms": 67, "contact_atoms_over_3.6_angstrom_from_the_semiconductors": 19, "structure_from_the_learned_potential": {"lattice_angstrom": [[4.002, 8.004, 0.0], [-8.004, 4.002, 0.0], [-3.133, 1.421, 36.635]], "species": ["Sc", "Co", "Sc", "Sc", "Sc", "Co", "Co", "Co", "Sc", "Co", "Sc", "P", "P", "P", "P", "Co", "Sc", "Co", "Sc", "Sc", "Co", "Co", "Sc", "P", "P", "Sc", "Sc", "In", "In", "In", "In", "In", "P", "P", "P", "P", "P", "Ga", "Ga", "Ga", "Ga", "Ga", "P", "P", "P", "P", "P", "In", "In", "In", "In", "In", "P", "P", "P", "P", "P", "Ga", "Ga", "Ga", "Ga", "Ga", "P", "P", "P", "P", "P", "In", "In", "In", "In", "In", "P", "P", "P", "P", "P", "Ga", "Ga", "Ga", "Ga", "Ga", "P", "P", "P", "P", "P", "In", "In", "In", "In", "In", "P", "P", "P", "P", "P", "Ga", "Co", "Ga", "Ga", "Ga", "Sc", "Co", "Ga", "Sc", "Sc", "P", "P", "Co", "Co", "Sc", "Sc", "Co", "P", "P", "P", "Co", "Sc", "Co", "Co", "Sc", "Co", "Sc", "Sc", "Sc", "Sc", "Co", "Co", "P", "Co", "Co", "Co", "Co", "Co", "Co", "Sc", "Sc", "Sc", "Sc", "Sc", "Sc", "Co", "Co", "Co", "Co", "Co", "Co", "Sc", "Sc", "Sc", "Sc", "Sc", "Sc"], "cartesian_positions_angstrom": [[0.961, 2.104, -15.218], [0.803, 4.718, -15.068], [-4.127, 5.162, -15.037], [0.391, 7.449, -15.03], [-2.39, 8.65, -15.033], [-1.719, 5.997, -15.054], [-3.966, 2.09, -14.975], [-1.345, 0.772, -14.945], [-4.926, 10.212, -14.686], [-6.307, 3.573, -14.81], [-1.719, 3.444, -14.689], [-5.255, 7.655, -14.183], [-7.843, 4.328, -13.429], [-4.748, 3.14, -13.249], [-1.435, 6.919, -13.111], [-1.067, 9.021, -12.84], [0.563, 4.895, -12.668], [-0.308, 2.294, -12.826], [-5.733, 5.516, -12.555], [1.517, 8.877, -12.524], [-2.912, 10.633, -12.458], [-2.705, 5.303, -12.458], [-3.729, 8.093, -12.112], [2.762, 6.395, -11.956], [-1.67, 3.517, -11.72], [-3.803, 11.913, -10.397], [-3.99, 4.008, -10.527], [-1.912, 9.414, -10.174], [-2.067, 6.461, -10.069], [-5.99, 6.412, -9.84], [-2.024, 1.659, -9.743], [2.062, 5.312, -9.664], [-0.062, 6.026, -8.475], [-3.876, 10.048, -8.365], [-4.117, 2.096, -8.37], [-3.946, 5.918, -8.316], [0.028, 1.997, -8.256], [-4.038, 4.025, -6.942], [-3.948, 7.986, -7.037], [0.009, 0.0, -6.961], [-0.043, 4.07, -7.039], [0.006, 7.999, -7.099], [-6.02, 3.998, -5.672], [2.012, 4.016, -5.764], [1.972, 8.005, -5.74], [-2.007, 3.993, -5.704], [-1.962, 8.003, -5.734], [-2.001, 10.005, -4.164], [-6.003, 6.003, -4.164], [2.001, 6.003, -4.164], [-2.001, 2.001, -4.164], [-2.001, 6.003, -4.164], [0.0, 10.005, -2.616], [-4.002, 6.003, -2.616], [-4.002, 10.005, -2.616], [0.0, 2.001, -2.616], [0.0, 6.003, -2.616], [-4.002, 4.002, -1.308], [-4.002, 8.004, -1.308], [0.0, 0.0, -1.308], [0.0, 4.002, -1.308], [0.0, 8.004, -1.308], [-6.003, 4.002, 0.0], [2.001, 4.002, 0.0], [2.001, 8.004, 0.0], [-2.001, 4.002, 0.0], [-2.001, 8.004, 0.0], [-2.001, 10.005, 1.549], [-6.003, 6.003, 1.549], [2.001, 6.003, 1.549], [-2.001, 2.001, 1.549], [-2.001, 6.003, 1.549], [0.0, 10.005, 3.098], [-4.002, 6.003, 3.098], [-4.002, 10.005, 3.098], [0.0, 2.001, 3.098], [0.0, 6.003, 3.098], [-4.002, 4.002, 4.406], [-4.002, 8.004, 4.406], [0.0, 0.0, 4.406], [0.0, 4.002, 4.406], [0.0, 8.004, 4.406], [-6.003, 4.083, 5.712], [2.008, 3.983, 5.737], [2.012, 7.918, 5.715], [-2.006, 4.014, 5.695], [-2.01, 7.989, 5.726], [-1.923, 1.959, 7.14], [-2.05, 10.062, 7.177], [-2.028, 5.976, 7.298], [2.048, 5.952, 7.337], [-5.847, 6.034, 7.374], [-3.946, 2.001, 8.659], [-0.006, 2.139, 8.787], [-0.008, 5.929, 8.901], [-3.95, 9.689, 8.925], [-3.891, 6.068, 9.093], [-0.837, 7.973, 9.736], [-3.41, 7.936, 10.163], [-3.342, 3.953, 10.214], [-0.017, 0.378, 10.261], [-0.568, 3.962, 10.289], [-1.788, 10.419, 10.417], [-4.207, 10.174, 11.055], [1.78, 5.054, 11.16], [-5.375, 6.029, 11.601], [-1.695, 6.616, 12.015], [-3.861, 8.263, 12.24], [-0.042, 9.245, 12.271], [-4.523, 3.482, 12.314], [-7.126, 4.078, 12.351], [2.14, 7.774, 12.416], [-1.98, 3.004, 12.572], [0.28, 3.94, 12.594], [-3.474, 5.064, 13.344], [0.676, 5.909, 13.362], [0.587, 1.945, 13.432], [-4.987, 9.647, 13.515], [-2.264, 9.909, 13.526], [-0.635, 7.693, 13.827], [-5.573, 4.883, 14.148], [-3.551, 7.193, 14.746], [-0.868, 2.642, 14.952], [0.758, 9.388, 15.072], [3.817, 7.962, 15.056], [-1.232, 5.272, 15.035], [1.593, 3.965, 15.014], [-3.505, 3.837, 15.117], [1.394, 6.796, 15.172], [-5.6, 3.182, 15.667], [0.32, 4.767, 17.192], [-1.683, 0.766, 17.174], [-2.323, 6.212, 17.229], [-4.346, 2.281, 17.286], [-4.916, 7.552, 17.178], [-6.933, 3.516, 17.37], [-2.028, 3.473, 17.318], [-0.031, 7.381, 17.22], [-4.601, 5.07, 17.17], [-2.547, 8.944, 17.11], [0.617, 2.091, 17.227], [2.709, 6.111, 17.185], [-0.644, 2.791, 19.37], [1.364, 6.847, 19.385], [-3.393, 4.23, 19.424], [-1.301, 8.205, 19.464], [-5.993, 5.546, 19.494], [-3.97, 9.532, 19.444], [-3.037, 1.409, 19.409], [-0.853, 5.519, 19.574], [-5.647, 2.922, 19.478], [-3.58, 6.852, 19.382], [-0.351, 0.184, 19.502], [1.758, 4.148, 19.284]]}, "structure_relaxed_in_r2scan": {"lattice_angstrom": [[4.002, 8.004, 0.0], [-8.004, 4.002, 0.0], [-3.105, 1.419, 36.626]], "species": ["Sc", "Co", "Sc", "Sc", "Sc", "Co", "Co", "Co", "Sc", "Co", "Sc", "P", "P", "P", "P", "Co", "Sc", "Co", "Sc", "Sc", "Co", "Co", "Sc", "P", "P", "Sc", "Sc", "In", "In", "In", "In", "In", "P", "P", "P", "P", "P", "Ga", "Ga", "Ga", "Ga", "Ga", "P", "P", "P", "P", "P", "In", "In", "In", "In", "In", "P", "P", "P", "P", "P", "Ga", "Ga", "Ga", "Ga", "Ga", "P", "P", "P", "P", "P", "In", "In", "In", "In", "In", "P", "P", "P", "P", "P", "Ga", "Ga", "Ga", "Ga", "Ga", "P", "P", "P", "P", "P", "In", "In", "In", "In", "In", "P", "P", "P", "P", "P", "Ga", "Co", "Ga", "Ga", "Ga", "Sc", "Co", "Ga", "Sc", "Sc", "P", "P", "Co", "Co", "Sc", "Sc", "Co", "P", "P", "P", "Co", "Sc", "Co", "Co", "Sc", "Co", "Sc", "Sc", "Sc", "Sc", "Co", "Co", "P", "Co", "Co", "Co", "Co", "Co", "Co", "Sc", "Sc", "Sc", "Sc", "Sc", "Sc", "Co", "Co", "Co", "Co", "Co", "Co", "Sc", "Sc", "Sc", "Sc", "Sc", "Sc"], "cartesian_positions_angstrom": [[0.972, 2.082, -15.243], [0.796, 4.692, -15.051], [-4.124, 5.192, -15.012], [0.384, 7.483, -15.036], [-2.411, 8.67, -15.038], [-1.73, 6.036, -15.05], [-3.986, 2.136, -14.989], [-1.307, 0.775, -14.96], [-4.943, 10.188, -14.69], [-6.322, 3.552, -14.82], [-1.737, 3.446, -14.729], [-5.306, 7.65, -14.142], [-7.852, 4.306, -13.416], [-4.778, 3.118, -13.236], [-1.432, 6.96, -13.12], [-1.049, 9.017, -12.792], [0.541, 4.93, -12.693], [-0.333, 2.277, -12.903], [-5.762, 5.538, -12.562], [1.517, 8.866, -12.514], [-2.919, 10.615, -12.469], [-2.63, 5.357, -12.416], [-3.745, 8.057, -12.118], [2.759, 6.378, -11.968], [-1.668, 3.525, -11.813], [-3.843, 11.916, -10.428], [-4.018, 3.891, -10.689], [-1.921, 9.359, -10.181], [-2.123, 6.416, -10.04], [-5.939, 6.352, -9.812], [-2.013, 1.688, -9.763], [2.069, 5.261, -9.697], [-0.057, 5.994, -8.489], [-3.872, 10.031, -8.375], [-4.116, 2.089, -8.404], [-3.957, 5.945, -8.247], [0.032, 2.005, -8.268], [-4.039, 4.001, -6.956], [-3.944, 7.996, -6.994], [0.004, -0.002, -6.979], [-0.043, 4.065, -7.042], [0.027, 7.985, -7.13], [-6.024, 3.997, -5.675], [2.003, 4.019, -5.742], [1.981, 8.006, -5.74], [-2.014, 3.991, -5.705], [-1.936, 8.008, -5.729], [-2.001, 10.005, -4.164], [-6.003, 6.003, -4.164], [2.001, 6.003, -4.164], [-2.001, 2.001, -4.164], [-2.001, 6.003, -4.164], [0.0, 10.005, -2.616], [-4.002, 6.003, -2.616], [-4.002, 10.005, -2.616], [0.0, 2.001, -2.616], [0.0, 6.003, -2.616], [-4.002, 4.002, -1.308], [-4.002, 8.004, -1.308], [0.0, 0.0, -1.308], [0.0, 4.002, -1.308], [0.0, 8.004, -1.308], [-6.003, 4.002, 0.0], [2.001, 4.002, 0.0], [2.001, 8.004, 0.0], [-2.001, 4.002, 0.0], [-2.001, 8.004, 0.0], [-2.001, 10.005, 1.549], [-6.003, 6.003, 1.549], [2.001, 6.003, 1.549], [-2.001, 2.001, 1.549], [-2.001, 6.003, 1.549], [0.0, 10.005, 3.098], [-4.002, 6.003, 3.098], [-4.002, 10.005, 3.098], [0.0, 2.001, 3.098], [0.0, 6.003, 3.098], [-4.002, 4.002, 4.406], [-4.002, 8.004, 4.406], [0.0, 0.0, 4.406], [0.0, 4.002, 4.406], [0.0, 8.004, 4.406], [-6.006, 4.09, 5.707], [2.007, 3.991, 5.734], [2.006, 7.929, 5.706], [-2.007, 4.008, 5.691], [-2.011, 7.994, 5.732], [-1.938, 1.955, 7.153], [-2.056, 10.081, 7.188], [-2.054, 5.962, 7.304], [2.046, 5.967, 7.339], [-5.865, 6.039, 7.378], [-3.953, 2.017, 8.671], [-0.017, 2.168, 8.78], [-0.013, 5.933, 8.9], [-3.969, 9.7, 8.913], [-3.93, 6.06, 9.082], [-0.94, 7.95, 9.642], [-3.591, 7.935, 10.18], [-3.389, 3.965, 10.215], [0.007, 0.41, 10.25], [-0.562, 3.998, 10.3], [-1.778, 10.336, 10.454], [-4.158, 10.253, 11.041], [1.978, 4.858, 11.086], [-5.392, 6.065, 11.65], [-1.694, 6.593, 12.019], [-3.761, 8.281, 12.291], [0.007, 9.304, 12.293], [-4.53, 3.505, 12.354], [-7.119, 4.114, 12.363], [2.143, 7.768, 12.348], [-1.961, 3.043, 12.598], [0.346, 3.937, 12.596], [-3.492, 5.108, 13.367], [0.681, 5.912, 13.339], [0.573, 1.95, 13.456], [-5.068, 9.643, 13.377], [-2.24, 9.93, 13.54], [-0.568, 7.712, 13.732], [-5.614, 4.858, 14.183], [-3.505, 7.195, 14.833], [-0.86, 2.645, 14.948], [0.776, 9.378, 15.068], [3.783, 7.91, 15.023], [-1.192, 5.283, 15.044], [1.64, 4.01, 15.015], [-3.499, 3.86, 15.128], [1.384, 6.769, 15.169], [-5.605, 3.165, 15.687], [0.331, 4.777, 17.176], [-1.673, 0.766, 17.155], [-2.325, 6.184, 17.236], [-4.342, 2.257, 17.288], [-4.906, 7.535, 17.183], [-6.945, 3.522, 17.356], [-2.005, 3.454, 17.32], [-0.054, 7.394, 17.211], [-4.595, 5.042, 17.199], [-2.574, 8.935, 17.167], [0.647, 2.091, 17.195], [2.706, 6.124, 17.194], [-0.622, 2.792, 19.375], [1.361, 6.849, 19.388], [-3.379, 4.21, 19.422], [-1.299, 8.201, 19.47], [-5.983, 5.544, 19.489], [-3.966, 9.53, 19.432], [-3.022, 1.391, 19.41], [-0.854, 5.515, 19.541], [-5.637, 2.92, 19.469], [-3.588, 6.839, 19.419], [-0.335, 0.192, 19.483], [1.752, 4.153, 19.285]]}}, {"contact_face": "(100)", "contact_strains_percent": [0.8, 0.8], "area_angstrom2": 80.1, "formula": "Co31Ga18In20P45Sc36", "electron_barrier_eV": 0.44, "hole_barrier_eV": 1.29, "interface_energy_J_per_m2": -0.59, "rough_electron_barriers_at_the_semiconductors_upper_and_lower_faces_from_the_field_in_its_middle_eV": [0.54, 0.35], "k_mesh": [4, 4, 1], "largest_force_eV_per_angstrom": 0.108, "relaxation_settled": true, "thickest_mixed_layer_angstrom": 5.3, "contact_atoms": 67, "contact_atoms_over_3.6_angstrom_from_the_semiconductors": 21, "structure_from_the_learned_potential": {"lattice_angstrom": [[4.002, 8.004, 0.0], [-8.004, 4.002, 0.0], [-4.367, -2.729, 36.193]], "species": ["Sc", "Sc", "Sc", "Sc", "Sc", "Sc", "Sc", "Sc", "P", "Co", "Co", "Co", "Co", "Co", "Sc", "P", "P", "Sc", "Co", "P", "Sc", "Sc", "Sc", "Co", "Sc", "In", "P", "In", "In", "In", "In", "Sc", "Sc", "P", "P", "P", "P", "P", "Ga", "Ga", "Ga", "Ga", "Ga", "P", "P", "P", "P", "P", "In", "In", "In", "In", "In", "P", "P", "P", "P", "P", "Ga", "Ga", "Ga", "Ga", "Ga", "P", "P", "P", "P", "P", "In", "In", "In", "In", "In", "P", "P", "P", "P", "P", "Ga", "Ga", "Ga", "Ga", "Ga", "P", "P", "P", "P", "P", "In", "In", "In", "In", "In", "P", "P", "P", "P", "P", "Ga", "Ga", "Sc", "Ga", "Sc", "Sc", "Co", "Sc", "Co", "P", "Co", "P", "Co", "Co", "Co", "P", "P", "P", "Co", "Co", "Sc", "Sc", "Sc", "Sc", "Sc", "Sc", "Sc", "Sc", "Co", "Co", "Co", "Co", "Co", "Co", "Co", "Co", "Sc", "Sc", "Sc", "Sc", "Sc", "Sc", "Sc", "Sc", "Co", "Co", "Co", "Co", "Co", "Co", "Co", "Co"], "cartesian_positions_angstrom": [[-5.362, 7.567, -15.993], [-2.538, 8.604, -15.952], [-4.476, 4.542, -15.876], [-3.215, 1.718, -15.873], [-7.592, 3.786, -15.906], [1.545, 6.578, -15.778], [-0.28, 2.808, -15.88], [-1.417, 5.598, -15.599], [-0.462, 7.919, -14.477], [-4.395, 9.763, -14.448], [-2.526, 3.529, -14.277], [-3.544, 5.955, -14.107], [1.39, 4.33, -13.988], [-0.974, 1.647, -13.827], [-1.954, 10.377, -13.676], [2.864, 7.519, -13.544], [-4.439, 7.835, -13.505], [-6.248, 5.889, -13.304], [0.82, 6.573, -13.229], [-4.073, 4.224, -12.975], [-0.812, 3.966, -12.573], [-2.003, 7.208, -12.535], [0.89, 9.292, -12.533], [-5.692, 3.745, -11.636], [-4.45, 9.613, -11.54], [-0.162, 0.702, -11.338], [-1.723, 9.503, -11.253], [0.671, 6.351, -10.736], [-5.96, 6.766, -10.274], [-2.253, 5.281, -10.127], [-2.021, 2.374, -9.779], [-5.937, 3.531, -9.274], [-1.971, 8.151, -9.048], [-3.999, 9.934, -8.617], [-4.115, 5.932, -8.432], [-0.177, 6.111, -8.342], [0.124, 2.019, -8.404], [-0.046, 9.974, -8.239], [-3.97, 4.002, -6.912], [-4.116, 8.047, -7.07], [-0.04, -0.046, -7.131], [0.013, 4.018, -7.092], [0.073, 8.003, -6.896], [-6.044, 3.992, -5.734], [1.975, 4.016, -5.73], [2.067, 7.995, -5.708], [-1.956, 4.006, -5.717], [-2.044, 8.004, -5.743], [-2.001, 10.005, -4.164], [-6.003, 6.003, -4.164], [2.001, 6.003, -4.164], [-2.001, 2.001, -4.164], [-2.001, 6.003, -4.164], [0.0, 10.005, -2.616], [-4.002, 6.003, -2.616], [-4.002, 10.005, -2.616], [0.0, 2.001, -2.616], [0.0, 6.003, -2.616], [-4.002, 4.002, -1.308], [-4.002, 8.004, -1.308], [0.0, 0.0, -1.308], [0.0, 4.002, -1.308], [0.0, 8.004, -1.308], [-6.003, 4.002, 0.0], [2.001, 4.002, 0.0], [2.001, 8.004, 0.0], [-2.001, 4.002, 0.0], [-2.001, 8.004, 0.0], [-2.001, 10.005, 1.549], [-6.003, 6.003, 1.549], [2.001, 6.003, 1.549], [-2.001, 2.001, 1.549], [-2.001, 6.003, 1.549], [0.0, 10.005, 3.098], [-4.002, 6.003, 3.098], [-4.002, 10.005, 3.098], [0.0, 2.001, 3.098], [0.0, 6.003, 3.098], [-4.002, 4.002, 4.406], [-4.002, 8.004, 4.406], [0.0, 0.0, 4.406], [0.0, 4.002, 4.406], [0.0, 8.004, 4.406], [-6.007, 4.032, 5.678], [1.993, 4.029, 5.697], [1.986, 7.924, 5.761], [-1.993, 4.007, 5.747], [-1.984, 7.978, 5.716], [-1.941, 10.034, 7.167], [-1.94, 1.945, 7.235], [-6.009, 6.03, 7.21], [-1.898, 6.024, 7.314], [1.96, 5.921, 7.376], [-4.003, 6.14, 8.736], [-3.898, 10.003, 8.817], [0.063, 2.101, 8.858], [0.008, 9.959, 8.849], [-0.013, 5.907, 9.099], [-4.365, 4.099, 9.777], [3.52, 8.05, 9.874], [-1.54, 3.762, 10.12], [0.287, 7.802, 10.665], [-1.87, 9.918, 10.765], [2.422, 5.768, 10.866], [0.321, 1.804, 11.194], [-4.528, 6.623, 11.258], [-0.324, 5.59, 11.412], [-6.061, 4.391, 11.545], [-1.914, 0.931, 11.643], [0.768, 3.752, 11.838], [-3.914, 4.211, 12.146], [-3.869, 11.406, 12.312], [-1.366, 3.313, 12.495], [-2.172, 5.527, 12.511], [-3.454, 9.051, 12.483], [-3.51, 2.115, 12.599], [1.502, 6.895, 12.793], [-5.506, 8.19, 12.969], [-0.754, 7.861, 13.583], [-6.73, 5.964, 13.914], [-5.776, 2.899, 14.01], [0.164, 4.973, 14.153], [-1.647, 0.944, 14.154], [-3.734, 6.928, 14.31], [-4.786, 10.051, 14.465], [-2.84, 3.908, 14.544], [-4.852, 4.951, 15.77], [-3.846, 1.818, 15.556], [-0.733, 2.922, 15.722], [-7.666, 4.001, 15.703], [-2.711, 8.94, 15.737], [-1.787, 5.976, 15.732], [1.138, 6.982, 15.646], [-5.78, 7.905, 15.706], [-5.759, 2.929, 17.28], [-0.784, 7.946, 17.111], [-1.789, 0.931, 17.181], [-4.781, 9.922, 17.343], [-3.799, 6.946, 17.314], [-2.807, 3.946, 17.411], [0.224, 4.935, 17.219], [-6.781, 5.941, 17.184], [-4.788, 4.92, 18.992], [-3.775, 1.963, 18.798], [-0.81, 2.946, 18.804], [-7.744, 3.849, 18.811], [-2.746, 8.971, 18.854], [-1.766, 5.961, 18.738], [1.214, 6.915, 18.733], [-5.831, 7.91, 18.827]]}, "structure_relaxed_in_r2scan": {"lattice_angstrom": [[4.002, 8.004, 0.0], [-8.004, 4.002, 0.0], [-4.369, -2.728, 36.197]], "species": ["Sc", "Sc", "Sc", "Sc", "Sc", "Sc", "Sc", "Sc", "P", "Co", "Co", "Co", "Co", "Co", "Sc", "P", "P", "Sc", "Co", "P", "Sc", "Sc", "Sc", "Co", "Sc", "In", "P", "In", "In", "In", "In", "Sc", "Sc", "P", "P", "P", "P", "P", "Ga", "Ga", "Ga", "Ga", "Ga", "P", "P", "P", "P", "P", "In", "In", "In", "In", "In", "P", "P", "P", "P", "P", "Ga", "Ga", "Ga", "Ga", "Ga", "P", "P", "P", "P", "P", "In", "In", "In", "In", "In", "P", "P", "P", "P", "P", "Ga", "Ga", "Ga", "Ga", "Ga", "P", "P", "P", "P", "P", "In", "In", "In", "In", "In", "P", "P", "P", "P", "P", "Ga", "Ga", "Sc", "Ga", "Sc", "Sc", "Co", "Sc", "Co", "P", "Co", "P", "Co", "Co", "Co", "P", "P", "P", "Co", "Co", "Sc", "Sc", "Sc", "Sc", "Sc", "Sc", "Sc", "Sc", "Co", "Co", "Co", "Co", "Co", "Co", "Co", "Co", "Sc", "Sc", "Sc", "Sc", "Sc", "Sc", "Sc", "Sc", "Co", "Co", "Co", "Co", "Co", "Co", "Co", "Co"], "cartesian_positions_angstrom": [[-5.388, 7.565, -15.989], [-2.56, 8.576, -15.91], [-4.439, 4.573, -15.901], [-3.22, 1.744, -15.838], [-7.574, 3.778, -15.908], [1.574, 6.613, -15.792], [-0.288, 2.792, -15.879], [-1.371, 5.603, -15.615], [-0.447, 7.906, -14.446], [-4.427, 9.762, -14.446], [-2.503, 3.58, -14.266], [-3.539, 5.98, -14.133], [1.314, 4.304, -14.037], [-0.834, 1.638, -13.777], [-1.932, 10.382, -13.689], [2.931, 7.527, -13.509], [-4.494, 7.85, -13.505], [-6.233, 5.875, -13.263], [0.89, 6.56, -13.257], [-4.069, 4.24, -12.992], [-0.743, 3.953, -12.574], [-2.07, 7.221, -12.552], [0.945, 9.309, -12.568], [-5.664, 3.764, -11.615], [-4.47, 9.611, -11.504], [-0.126, 0.693, -11.305], [-1.725, 9.539, -11.268], [0.626, 6.549, -10.766], [-5.909, 6.79, -10.284], [-2.234, 5.263, -10.096], [-2.068, 2.325, -9.826], [-5.96, 3.554, -9.265], [-1.968, 8.225, -9.1], [-4.031, 9.926, -8.603], [-4.124, 5.909, -8.435], [-0.172, 6.094, -8.361], [0.106, 1.992, -8.418], [-0.061, 9.987, -8.216], [-3.991, 4.0, -6.904], [-4.111, 8.015, -7.076], [-0.061, -0.057, -7.12], [0.016, 3.999, -7.108], [0.04, 7.986, -6.904], [-6.063, 3.995, -5.715], [1.974, 4.013, -5.725], [2.041, 7.992, -5.701], [-1.958, 4.004, -5.715], [-2.054, 8.0, -5.728], [-2.001, 10.005, -4.164], [-6.003, 6.003, -4.164], [2.001, 6.003, -4.164], [-2.001, 2.001, -4.164], [-2.001, 6.003, -4.164], [0.0, 10.005, -2.616], [-4.002, 6.003, -2.616], [-4.002, 10.005, -2.616], [0.0, 2.001, -2.616], [0.0, 6.003, -2.616], [-4.002, 4.002, -1.308], [-4.002, 8.004, -1.308], [0.0, 0.0, -1.308], [0.0, 4.002, -1.308], [0.0, 8.004, -1.308], [-6.003, 4.002, 0.0], [2.001, 4.002, 0.0], [2.001, 8.004, 0.0], [-2.001, 4.002, 0.0], [-2.001, 8.004, 0.0], [-2.001, 10.005, 1.549], [-6.003, 6.003, 1.549], [2.001, 6.003, 1.549], [-2.001, 2.001, 1.549], [-2.001, 6.003, 1.549], [0.0, 10.005, 3.098], [-4.002, 6.003, 3.098], [-4.002, 10.005, 3.098], [0.0, 2.001, 3.098], [0.0, 6.003, 3.098], [-4.002, 4.002, 4.406], [-4.002, 8.004, 4.406], [0.0, 0.0, 4.406], [0.0, 4.002, 4.406], [0.0, 8.004, 4.406], [-6.008, 4.037, 5.679], [1.987, 4.035, 5.686], [1.986, 7.922, 5.759], [-1.994, 4.008, 5.735], [-1.989, 7.974, 5.705], [-1.958, 10.027, 7.168], [-1.95, 1.952, 7.244], [-6.035, 6.043, 7.218], [-1.896, 6.018, 7.335], [1.929, 5.914, 7.403], [-4.022, 6.181, 8.717], [-3.916, 9.953, 8.824], [0.041, 2.094, 8.866], [-0.007, 9.983, 8.834], [-0.024, 5.899, 9.126], [-4.419, 4.143, 9.752], [3.633, 8.016, 9.903], [-1.62, 3.751, 10.103], [0.3, 7.849, 10.72], [-1.837, 9.932, 10.765], [2.436, 5.774, 10.889], [0.341, 1.855, 11.145], [-4.394, 6.674, 11.278], [-0.333, 5.623, 11.382], [-6.047, 4.439, 11.561], [-1.834, 0.983, 11.642], [0.77, 3.784, 11.836], [-3.898, 4.18, 12.114], [-3.834, 11.421, 12.358], [-1.372, 3.325, 12.434], [-2.179, 5.528, 12.474], [-3.418, 9.042, 12.513], [-3.535, 2.091, 12.532], [1.489, 6.9, 12.757], [-5.52, 8.19, 12.969], [-0.765, 7.861, 13.55], [-6.7, 5.963, 13.914], [-5.762, 2.877, 14.015], [0.16, 4.969, 14.155], [-1.66, 0.947, 14.135], [-3.724, 6.915, 14.317], [-4.795, 10.051, 14.436], [-2.839, 3.91, 14.51], [-4.839, 4.946, 15.784], [-3.814, 1.85, 15.637], [-0.737, 2.923, 15.721], [-7.67, 3.997, 15.704], [-2.717, 8.937, 15.748], [-1.78, 5.947, 15.776], [1.163, 6.96, 15.671], [-5.766, 7.914, 15.72], [-5.753, 2.935, 17.286], [-0.772, 7.935, 17.122], [-1.766, 0.921, 17.19], [-4.764, 9.91, 17.319], [-3.803, 6.926, 17.336], [-2.782, 3.939, 17.396], [0.24, 4.916, 17.228], [-6.783, 5.933, 17.2], [-4.797, 4.931, 18.962], [-3.768, 1.954, 18.786], [-0.794, 2.936, 18.822], [-7.739, 3.85, 18.812], [-2.723, 8.964, 18.842], [-1.758, 5.983, 18.753], [1.222, 6.913, 18.699], [-5.833, 7.902, 18.865]]}}], "notes_on_the_results": {"notes": ["in cells 1 and 2 the two interfaces together are rich in the semiconductor's anions, as the search could choose among a face's endings and add atoms; a real contact with fewer to draw on could have another barrier", "in all of its cells the two crystals have mixed, so the interface isn't abrupt: the barrier there is that of the mixed layer found, and not of the contact's own crystal and face, and the interface energy includes the heat of that reaction, as far as this thin cell and short search let it go", "the search could add or remove atoms at the chemical potentials given, as if from a reservoir, and the interface energy includes what that gained; had the two crystals been their only source, with pure elements left over or the alloy's proportions shifted, the same cells would give −0.28 J/m², or less if those elements reacted in turn", "along (001) this ordered alloy is a stack of pure planes, and the search tried only three of each face's four endings, so which parent compound's layer meets the contact, and a surplus of up to a plane, may come from that limit or from only a slight preference"]}, "run_times": ["structure search with the learned potential PET-MAD, 3 runs (150 to 163 atoms): 512 to 728 s each on 16 vCPUs (AMD EPYC, Intel Xeon).", "r²SCAN relaxation in our DFT code, 2 runs (150 to 154 atoms): 383 to 425 s each on 16 vCPUs (Intel Xeon).", "r²SCAN single point in our DFT code (154 atoms): 1,099 s on 16 vCPUs (AMD EPYC).", "r²SCAN single point in our DFT code (150 atoms): 396 s on 16 vCPUs (Intel Xeon)."]}